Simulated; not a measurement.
{"material": "amorphous Zr₀.₆Tm₀.₄O₁.₈ on 4H-SiC", "family": "amorphous insulators on GaN and silicon carbide", "design": {"channel": "4H-SiC", "host": "Zr", "guest": "Tm", "share": 0.4, "nitrogen": 0}, "what": "one periodic stack of amorphous Zr₀.₆Tm₀.₄O₁.₈ and 4H-SiC(0001), with two interfaces", "formula": "Tm14Zr21C120H24O75Si120", "method": "Quenched from the melt with the learned potential PET-MAD, and partly relaxed in r²SCAN (our DFT code) with the channel's inner planes held. The barriers use this stack's line-up, HSE06 edges for the channel, and dielectric-dependent PBE0 edges for the vibrating glass. The channel is two mirrored halves, whose backs are capped with hydrogen and face each other across a gap.", "check_against_measurements": {"summary": "Barriers for holes were compared with 18 photoemission values from three groups, mostly of simple oxides on GaN. A change of insulator within one group's values was 0.63 eV off, against 1.03 eV for predicting no change, but among the metal oxides alone it was hardly better than predicting no change. Barriers for electrons failed the same check (1.6 eV off, no better than no change), and oxynitrides, the interface's own dipole and the other properties are unchecked.", "properties": {"barrier for holes": {"bar": "missed, with an error in a change of 0.63 eV, where 0.5 was allowed and predicting no change gives 1.03", "least_change_taken_as_resolved": "0.65 eV"}}, "failed": {"barrier for electrons": "an error in a change of 1.63 eV, against a bar of 0.50 and 1.60 for predicting no change"}}, "known_limit": "Against 12 measured cases on GaN and SiC, ten of this method's conduction edges were within about 0.8 eV, as often high as low. MgO's was about 3 eV too low, and that of an oxide of Al and Ti 1.5 eV too high. So a change in the barrier for electrons between insulators was no better than predicting none. Where our DFT code holds a lanthanide's 4f shell in the core, it uses pslibrary's PAW files with an added f projector. That projector was set by agreement with VASP, so a repeat in VASP isn't wholly independent.", "caveats": ["The learned potential treated Tm as Lu. DFT has Tm with its 4f shell in the core, so the edges leave out any 4f levels.", "By our own rule, a cell is partly crystallised if its cations' strongest Bragg peak is over half a perfect crystal's. Glassy ones have 0.15 to 0.4 of it, and some lie between.", "The hybrid's gaps of these glasses can miss those of real films by about 2 eV either way. Silica's is 9.9 eV against a measured 8.9 (Afanas'ev and Stesmans, 2000), and MgO's barriers on GaN are 2.3 eV for holes and 0.1 for electrons, against a measured 1.2 and 2.8 (Supardan and colleagues, 2019)."], "quench_ps": 13.8, "partly_crystallised": false, "strongest_bragg_peak_of_the_cations": 0.346, "barriers_ev": {"electrons": 0.176, "holes": 2.624}, "r2scan_gap_at_one_k_point_ev": 2.673, "largest_force_left_ev_angstrom": 0.111, "structure_from_learned_potential": {"lattice_angstrom": [[9.228, 5.328, 0.0], [-9.228, 5.328, 0.0], [0.0, 0.0, 44.068]], "sites_fractional": [["Si", 0.0036, 0.5065, 0.6213], ["Si", 0.1678, 0.8423, 0.6215], ["Si", 0.9992, 0.005, 0.6204], ["Si", 0.1706, 0.3399, 0.6216], ["Si", 0.3352, 0.6753, 0.623], ["Si", 0.3391, 0.1754, 0.622], ["Si", 0.5055, 0.5082, 0.6229], ["Si", 0.6697, 0.8378, 0.6202], ["Si", 0.5043, 0.0058, 0.6236], ["Si", 0.672, 0.3404, 0.6237], ["Si", 0.8362, 0.669, 0.6216], ["Si", 0.8423, 0.1766, 0.6228], ["C", 0.1693, 0.6748, 0.6079], ["C", 0.338, 0.0064, 0.6084], ["C", 0.17, 0.1715, 0.6076], ["C", 0.3376, 0.508, 0.6088], ["C", 0.5021, 0.8392, 0.608], ["C", 0.5046, 0.3403, 0.6084], ["C", 0.671, 0.6714, 0.6071], ["C", 0.835, 0.0068, 0.6071], ["C", 0.6707, 0.1717, 0.6092], ["C", 0.8359, 0.5036, 0.6074], ["C", 0.0008, 0.8377, 0.6074], ["C", 0.0048, 0.3403, 0.6073], ["Si", 0.1671, 0.6681, 0.5649], ["Si", 0.3345, 0.0011, 0.565], ["Si", 0.1674, 0.1676, 0.5647], ["Si", 0.3342, 0.5017, 0.5653], ["Si", 0.5, 0.8344, 0.565], ["Si", 0.5009, 0.3346, 0.5653], ["Si", 0.6672, 0.667, 0.5646], ["Si", 0.8335, 0.0014, 0.5645], ["Si", 0.6671, 0.1673, 0.5656], ["Si", 0.8332, 0.5001, 0.5648], ["Si", 0.9999, 0.8336, 0.5646], ["Si", 0.0005, 0.3343, 0.5647], ["C", 0.1667, 0.5, 0.5506], ["C", 0.3333, 0.8333, 0.5506], ["C", 0.1667, 1.0, 0.5506], ["C", 0.3333, 0.3333, 0.5506], ["C", 0.5, 0.6667, 0.5506], ["C", 0.5, 0.1667, 0.5506], ["C", 0.6667, 0.5, 0.5506], ["C", 0.8333, 0.8333, 0.5506], ["C", 0.6667, 1.0, 0.5506], ["C", 0.8333, 0.3333, 0.5506], ["C", 0.0, 0.6667, 0.5506], ["C", 0.0, 0.1667, 0.5506], ["Si", 0.1667, 0.5, 0.5076], ["Si", 0.3333, 0.8333, 0.5076], ["Si", 0.1667, 1.0, 0.5076], ["Si", 0.3333, 0.3333, 0.5076], ["Si", 0.5, 0.6667, 0.5076], ["Si", 0.5, 0.1667, 0.5076], ["Si", 0.6667, 0.5, 0.5076], ["Si", 0.8333, 0.8333, 0.5076], ["Si", 0.6667, 1.0, 0.5076], ["Si", 0.8333, 0.3333, 0.5076], ["Si", 0.0, 0.6667, 0.5076], ["Si", 0.0, 0.1667, 0.5076], ["C", 0.1667, 0.6667, 0.4933], ["C", 0.3333, 0.0, 0.4933], ["C", 0.1667, 0.1667, 0.4933], ["C", 0.3333, 0.5, 0.4933], ["C", 0.5, 0.8333, 0.4933], ["C", 0.5, 0.3333, 0.4933], ["C", 0.6667, 0.6667, 0.4933], ["C", 0.8333, 0.0, 0.4933], ["C", 0.6667, 0.1667, 0.4933], ["C", 0.8333, 0.5, 0.4933], ["C", 0.0, 0.8333, 0.4933], ["C", 0.0, 0.3333, 0.4933], ["Si", 0.1667, 0.6667, 0.4504], ["Si", 0.3333, 0.0, 0.4504], ["Si", 0.1667, 0.1667, 0.4504], ["Si", 0.3333, 0.5, 0.4504], ["Si", 0.5, 0.8333, 0.4504], ["Si", 0.5, 0.3333, 0.4504], ["Si", 0.6667, 0.6667, 0.4504], ["Si", 0.8333, 0.0, 0.4504], ["Si", 0.6667, 0.1667, 0.4504], ["Si", 0.8333, 0.5, 0.4504], ["Si", 0.0, 0.8333, 0.4504], ["Si", 0.0, 0.3333, 0.4504], ["C", 1.0, 0.5, 0.4363], ["C", 0.1667, 0.8333, 0.4363], ["C", 0.0, 0.0, 0.4363], ["C", 0.1667, 0.3333, 0.4363], ["C", 0.3333, 0.6667, 0.4363], ["C", 0.3333, 0.1667, 0.4363], ["C", 0.5, 0.5, 0.4363], ["C", 0.6667, 0.8333, 0.4363], ["C", 0.5, 1.0, 0.4363], ["C", 0.6667, 0.3333, 0.4363], ["C", 0.8333, 0.6667, 0.4363], ["C", 0.8333, 0.1667, 0.4363], ["Si", 1.0, 0.5, 0.3933], ["Si", 0.1667, 0.8333, 0.3933], ["Si", 0.0, 0.0, 0.3933], ["Si", 0.1667, 0.3333, 0.3933], ["Si", 0.3333, 0.6667, 0.3933], ["Si", 0.3333, 0.1667, 0.3933], ["Si", 0.5, 0.5, 0.3933], ["Si", 0.6667, 0.8333, 0.3933], ["Si", 0.5, 1.0, 0.3933], ["Si", 0.6667, 0.3333, 0.3933], ["Si", 0.8333, 0.6667, 0.3933], ["Si", 0.8333, 0.1667, 0.3933], ["C", 0.1667, 0.6667, 0.379], ["C", 0.3333, 0.0, 0.379], ["C", 0.1667, 0.1667, 0.379], ["C", 0.3333, 0.5, 0.379], ["C", 0.5, 0.8333, 0.379], ["C", 0.5, 0.3333, 0.379], ["C", 0.6667, 0.6667, 0.379], ["C", 0.8333, 0.0, 0.379], ["C", 0.6667, 0.1667, 0.379], ["C", 0.8333, 0.5, 0.379], ["C", 0.0, 0.8333, 0.379], ["C", 0.0, 0.3333, 0.379], ["H", 0.1667, 0.6667, 0.3547], ["H", 0.3333, 0.0, 0.3547], ["H", 0.1667, 0.1667, 0.3547], ["H", 0.3333, 0.5, 0.3547], ["H", 0.5, 0.8333, 0.3547], ["H", 0.5, 0.3333, 0.3547], ["H", 0.6667, 0.6667, 0.3547], ["H", 0.8333, 0.0, 0.3547], ["H", 0.6667, 0.1667, 0.3547], ["H", 0.8333, 0.5, 0.3547], ["H", 0.0, 0.8333, 0.3547], ["H", 0.0, 0.3333, 0.3547], ["Si", 0.0023, 0.5029, 0.9998], ["Si", 0.1625, 0.8327, 0.0005], ["Si", 0.9979, 0.0001, 0.9993], ["Si", 0.1654, 0.3369, 1.0], ["Si", 0.3348, 0.671, 0.0], ["Si", 0.3328, 0.1643, 0.9988], ["Si", 0.4919, 0.5002, 0.9994], ["Si", 0.6688, 0.8383, 0.9994], ["Si", 0.4967, 0.9997, 0.0011], ["Si", 0.6669, 0.336, 1.0], ["Si", 0.8276, 0.6664, 0.9974], ["Si", 0.8319, 0.171, 0.0012], ["C", 0.1662, 0.6686, 0.0143], ["C", 0.3308, 0.9994, 0.0145], ["C", 0.1667, 0.1678, 0.013], ["C", 0.3298, 0.5019, 0.0148], ["C", 0.5021, 0.8366, 0.0143], ["C", 0.4983, 0.3338, 0.0131], ["C", 0.6633, 0.6677, 0.0131], ["C", 0.8341, 0.0038, 0.0142], ["C", 0.6634, 0.1681, 0.0145], ["C", 0.8338, 0.503, 0.0132], ["C", 0.9947, 0.832, 0.0134], ["C", 0.9991, 0.3356, 0.0146], ["Si", 0.1664, 0.6667, 0.0571], ["Si", 0.3329, 0.0001, 0.0573], ["Si", 0.1668, 0.1669, 0.0565], ["Si", 0.3328, 0.5003, 0.0572], ["Si", 0.5006, 0.8337, 0.0572], ["Si", 0.4995, 0.3333, 0.0566], ["Si", 0.6662, 0.6669, 0.0565], ["Si", 0.8337, 0.0005, 0.0571], ["Si", 0.666, 0.167, 0.0574], ["Si", 0.8336, 0.5011, 0.0566], ["Si", 0.9985, 0.8327, 0.0567], ["Si", 0.0001, 0.3339, 0.0573], ["C", 0.1667, 0.5, 0.0713], ["C", 0.3333, 0.8333, 0.0713], ["C", 0.1667, 1.0, 0.0713], ["C", 0.3333, 0.3333, 0.0713], ["C", 0.5, 0.6667, 0.0713], ["C", 0.5, 0.1667, 0.0713], ["C", 0.6667, 0.5, 0.0713], ["C", 0.8333, 0.8333, 0.0713], ["C", 0.6667, 1.0, 0.0713], ["C", 0.8333, 0.3333, 0.0713], ["C", 0.0, 0.6667, 0.0713], ["C", 0.0, 0.1667, 0.0713], ["Si", 0.1667, 0.5, 0.1143], ["Si", 0.3333, 0.8333, 0.1143], ["Si", 0.1667, 1.0, 0.1143], ["Si", 0.3333, 0.3333, 0.1143], ["Si", 0.5, 0.6667, 0.1143], ["Si", 0.5, 0.1667, 0.1143], ["Si", 0.6667, 0.5, 0.1143], ["Si", 0.8333, 0.8333, 0.1143], ["Si", 0.6667, 1.0, 0.1143], ["Si", 0.8333, 0.3333, 0.1143], ["Si", 0.0, 0.6667, 0.1143], ["Si", 0.0, 0.1667, 0.1143], ["C", 0.1667, 0.6667, 0.1286], ["C", 0.3333, 0.0, 0.1286], ["C", 0.1667, 0.1667, 0.1286], ["C", 0.3333, 0.5, 0.1286], ["C", 0.5, 0.8333, 0.1286], ["C", 0.5, 0.3333, 0.1286], ["C", 0.6667, 0.6667, 0.1286], ["C", 0.8333, 0.0, 0.1286], ["C", 0.6667, 0.1667, 0.1286], ["C", 0.8333, 0.5, 0.1286], ["C", 0.0, 0.8333, 0.1286], ["C", 0.0, 0.3333, 0.1286], ["Si", 0.1667, 0.6667, 0.1714], ["Si", 0.3333, 0.0, 0.1714], ["Si", 0.1667, 0.1667, 0.1714], ["Si", 0.3333, 0.5, 0.1714], ["Si", 0.5, 0.8333, 0.1714], ["Si", 0.5, 0.3333, 0.1714], ["Si", 0.6667, 0.6667, 0.1714], ["Si", 0.8333, 0.0, 0.1714], ["Si", 0.6667, 0.1667, 0.1714], ["Si", 0.8333, 0.5, 0.1714], ["Si", 0.0, 0.8333, 0.1714], ["Si", 0.0, 0.3333, 0.1714], ["C", 1.0, 0.5, 0.1856], ["C", 0.1667, 0.8333, 0.1856], ["C", 0.0, 0.0, 0.1856], ["C", 0.1667, 0.3333, 0.1856], ["C", 0.3333, 0.6667, 0.1856], ["C", 0.3333, 0.1667, 0.1856], ["C", 0.5, 0.5, 0.1856], ["C", 0.6667, 0.8333, 0.1856], ["C", 0.5, 1.0, 0.1856], ["C", 0.6667, 0.3333, 0.1856], ["C", 0.8333, 0.6667, 0.1856], ["C", 0.8333, 0.1667, 0.1856], ["Si", 1.0, 0.5, 0.2285], ["Si", 0.1667, 0.8333, 0.2285], ["Si", 0.0, 0.0, 0.2285], ["Si", 0.1667, 0.3333, 0.2285], ["Si", 0.3333, 0.6667, 0.2285], ["Si", 0.3333, 0.1667, 0.2285], ["Si", 0.5, 0.5, 0.2285], ["Si", 0.6667, 0.8333, 0.2285], ["Si", 0.5, 1.0, 0.2285], ["Si", 0.6667, 0.3333, 0.2285], ["Si", 0.8333, 0.6667, 0.2285], ["Si", 0.8333, 0.1667, 0.2285], ["C", 0.1667, 0.6667, 0.2429], ["C", 0.3333, 0.0, 0.2429], ["C", 0.1667, 0.1667, 0.2429], ["C", 0.3333, 0.5, 0.2429], ["C", 0.5, 0.8333, 0.2429], ["C", 0.5, 0.3333, 0.2429], ["C", 0.6667, 0.6667, 0.2429], ["C", 0.8333, 0.0, 0.2429], ["C", 0.6667, 0.1667, 0.2429], ["C", 0.8333, 0.5, 0.2429], ["C", 0.0, 0.8333, 0.2429], ["C", 0.0, 0.3333, 0.2429], ["H", 0.1667, 0.6667, 0.2671], ["H", 0.3333, 0.0, 0.2671], ["H", 0.1667, 0.1667, 0.2671], ["H", 0.3333, 0.5, 0.2671], ["H", 0.5, 0.8333, 0.2671], ["H", 0.5, 0.3333, 0.2671], ["H", 0.6667, 0.6667, 0.2671], ["H", 0.8333, 0.0, 0.2671], ["H", 0.6667, 0.1667, 0.2671], ["H", 0.8333, 0.5, 0.2671], ["H", 0.0, 0.8333, 0.2671], ["H", 0.0, 0.3333, 0.2671], ["O", 0.6787, 0.3446, 0.962], ["O", 0.5102, 0.0255, 0.9036], ["O", 0.4708, 0.3681, 0.8893], ["Tm", 0.8221, 0.2625, 0.7482], ["Zr", 0.917, 0.5476, 0.695], ["Zr", 0.0741, 0.315, 0.6981], ["O", 0.0113, 0.0488, 0.7795], ["O", 0.6222, 0.1115, 0.7212], ["Tm", 0.1082, 0.0061, 0.8659], ["Tm", 0.9661, 0.2214, 0.8778], ["Zr", 0.1557, 0.0402, 0.6852], ["O", 0.1336, 0.7162, 0.7829], ["O", 0.3402, 0.6801, 0.9637], ["O", 0.7625, 0.6994, 0.831], ["O", 0.523, 0.5253, 0.6597], ["O", 0.7625, 0.7424, 0.7731], ["O", 0.1746, 0.3257, 0.9029], ["O", 0.3302, 0.6981, 0.6599], ["O", 0.6175, 0.3391, 0.8402], ["Zr", 0.8556, 0.9374, 0.7467], ["Zr", 0.3197, 0.4177, 0.8683], ["O", 0.2892, 0.079, 0.9011], ["O", 0.6779, 0.346, 0.6606], ["Tm", 0.2143, 0.0873, 0.7513], ["Tm", 0.9278, 0.7079, 0.8018], ["Tm", 0.7051, 0.0178, 0.6878], ["O", 0.2676, 0.2756, 0.7801], ["O", 0.6873, 0.8617, 0.9621], ["O", 0.4092, 0.8301, 0.7287], ["O", 0.8193, 0.1797, 0.964], ["O", 0.6431, 0.2048, 0.7869], ["O", 0.261, 0.7397, 0.8494], ["Zr", 0.5032, 0.1925, 0.8794], ["Zr", 0.8445, 0.3605, 0.9326], ["Tm", 0.1644, 0.171, 0.9357], ["O", 0.8599, 0.1836, 0.66], ["O", 0.348, 0.0443, 0.7809], ["O", 0.5468, 0.4712, 0.7846], ["Zr", 0.3004, 0.8247, 0.6893], ["Tm", 0.4704, 0.8115, 0.8767], ["O", 0.4922, 0.9964, 0.9628], ["O", 0.995, 0.9975, 0.9618], ["O", 0.1641, 0.8378, 0.9635], ["O", 0.9683, 0.4078, 0.7161], ["O", 0.0197, 0.7992, 0.8917], ["Zr", 0.6798, 0.6799, 0.6865], ["O", 0.7021, 0.3699, 0.9011], ["O", 0.0157, 0.4787, 0.9012], ["O", 0.9609, 0.0782, 0.8396], ["Zr", 0.2583, 0.67, 0.7549], ["O", 0.008, 0.4963, 0.9622], ["O", 0.5868, 0.8323, 0.8324], ["O", 0.708, 0.8496, 0.7134], ["O", 0.2065, 0.2311, 0.7145], ["Zr", 0.6864, 0.5416, 0.8618], ["O", 0.1351, 0.3791, 0.8439], ["Zr", 0.5158, 0.0122, 0.7606], ["O", 0.3833, 0.5887, 0.7762], ["O", 0.9918, 0.0449, 0.9013], ["O", 0.8371, 0.6642, 0.6593], ["O", 0.3285, 0.1463, 0.9612], ["Zr", 0.6634, 0.0101, 0.9346], ["O", 0.8248, 0.6569, 0.7166], ["O", 0.6677, 0.8825, 0.9033], ["Tm", 0.5251, 0.2245, 0.6958], ["O", 0.413, 0.0626, 0.8422], ["O", 0.3412, 0.1762, 0.6597], ["O", 0.9017, 0.5521, 0.8435], ["Zr", 0.8062, 0.3555, 0.8183], ["Zr", 0.2822, 0.8753, 0.8157], ["O", 0.8077, 0.1853, 0.91], ["O", 0.6724, 0.8367, 0.6573], ["O", 0.7817, 0.1988, 0.847], ["O", 0.0979, 0.8702, 0.8288], ["Tm", 0.6143, 0.4772, 0.9334], ["O", 0.7119, 0.6431, 0.9003], ["O", 0.7088, 0.0012, 0.7692], ["O", 0.3739, 0.5976, 0.892], ["O", 0.1682, 0.8639, 0.6595], ["O", 0.2627, 0.2187, 0.8394], ["O", 0.0052, 0.5129, 0.6581], ["O", 0.9357, 0.28, 0.7937], ["O", 0.3126, 0.0184, 0.7108], ["Zr", 0.5766, 0.6672, 0.8043], ["O", 0.2267, 0.4853, 0.7277], ["O", 0.4738, 0.4913, 0.9628], ["O", 0.5041, 0.0044, 0.6621], ["O", 0.9024, 0.1376, 0.7213], ["Tm", 0.4422, 0.2517, 0.8066], ["O", 0.1282, 0.6887, 0.7145], ["Zr", 0.0821, 0.6667, 0.8771], ["Zr", 0.3138, 0.9449, 0.9329], ["Tm", 0.7601, 0.0327, 0.8175], ["O", 0.5496, 0.5589, 0.7226], ["O", 0.1687, 0.3396, 0.6584], ["Tm", 0.2171, 0.5324, 0.9308], ["O", 0.1624, 0.3405, 0.9626], ["O", 0.4978, 0.529, 0.8403], ["O", 0.0291, 0.9483, 0.7233], ["O", 0.2574, 0.7623, 0.9087], ["O", 0.733, 0.3877, 0.7203], ["O", 0.9966, 0.0052, 0.6576], ["O", 0.4654, 0.292, 0.7391], ["Tm", 0.8452, 0.8392, 0.9256], ["Zr", 0.3675, 0.4279, 0.7453], ["O", 0.8286, 0.4934, 0.7806], ["Zr", 0.6855, 0.5055, 0.7485], ["Zr", 0.1021, 0.2338, 0.8097], ["O", 0.4113, 0.8362, 0.7868], ["O", 0.8091, 0.6601, 0.9599]]}, "structure_after_r2scan": {"lattice_angstrom": [[9.228, 5.328, 0.0], [-9.228, 5.328, 0.0], [0.0, 0.0, 44.068]], "sites_fractional": [["Si", 0.0021, 0.5013, 0.6207], ["Si", 0.1659, 0.8343, 0.6208], ["Si", 0.9982, 0.0012, 0.6204], ["Si", 0.1686, 0.335, 0.6219], ["Si", 0.3339, 0.6688, 0.6224], ["Si", 0.3358, 0.1673, 0.6225], ["Si", 0.501, 0.5004, 0.6221], ["Si", 0.6674, 0.8291, 0.6203], ["Si", 0.5032, 1.0, 0.6239], ["Si", 0.6715, 0.3359, 0.6241], ["Si", 0.8337, 0.6642, 0.6216], ["Si", 0.8396, 0.1694, 0.6231], ["C", 0.1681, 0.6689, 0.6074], ["C", 0.3363, 0.0004, 0.6085], ["C", 0.1689, 0.1675, 0.6079], ["C", 0.3348, 0.502, 0.6083], ["C", 0.5015, 0.8342, 0.6081], ["C", 0.5024, 0.3332, 0.6089], ["C", 0.668, 0.6644, 0.6068], ["C", 0.8326, 0.0005, 0.6073], ["C", 0.6695, 0.1676, 0.6097], ["C", 0.8343, 0.4994, 0.6074], ["C", 0.9993, 0.8336, 0.6076], ["C", 0.0023, 0.3342, 0.6075], ["Si", 0.167, 0.6671, 0.5646], ["Si", 0.3344, 0.0002, 0.5651], ["Si", 0.1674, 0.167, 0.5649], ["Si", 0.3336, 0.5005, 0.5651], ["Si", 0.5, 0.8337, 0.565], ["Si", 0.5006, 0.3332, 0.5654], ["Si", 0.6668, 0.6659, 0.5644], ["Si", 0.833, 0.0004, 0.5646], ["Si", 0.6671, 0.1667, 0.5657], ["Si", 0.8328, 0.4994, 0.5648], ["Si", 0.9995, 0.8329, 0.5646], ["Si", 1.0, 0.3331, 0.5648], ["C", 0.1667, 0.5, 0.5506], ["C", 0.3333, 0.8333, 0.5506], ["C", 0.1667, 1.0, 0.5506], ["C", 0.3333, 0.3333, 0.5506], ["C", 0.5, 0.6667, 0.5506], ["C", 0.5, 0.1667, 0.5506], ["C", 0.6667, 0.5, 0.5506], ["C", 0.8333, 0.8333, 0.5506], ["C", 0.6667, 1.0, 0.5506], ["C", 0.8333, 0.3333, 0.5506], ["C", 0.0, 0.6667, 0.5506], ["C", 0.0, 0.1667, 0.5506], ["Si", 0.1667, 0.5, 0.5076], ["Si", 0.3333, 0.8333, 0.5076], ["Si", 0.1667, 1.0, 0.5076], ["Si", 0.3333, 0.3333, 0.5076], ["Si", 0.5, 0.6667, 0.5076], ["Si", 0.5, 0.1667, 0.5076], ["Si", 0.6667, 0.5, 0.5076], ["Si", 0.8333, 0.8333, 0.5076], ["Si", 0.6667, 1.0, 0.5076], ["Si", 0.8333, 0.3333, 0.5076], ["Si", 0.0, 0.6667, 0.5076], ["Si", 0.0, 0.1667, 0.5076], ["C", 0.1667, 0.6667, 0.4933], ["C", 0.3333, 0.0, 0.4933], ["C", 0.1667, 0.1667, 0.4933], ["C", 0.3333, 0.5, 0.4933], ["C", 0.5, 0.8333, 0.4933], ["C", 0.5, 0.3333, 0.4933], ["C", 0.6667, 0.6667, 0.4933], ["C", 0.8333, 0.0, 0.4933], ["C", 0.6667, 0.1667, 0.4933], ["C", 0.8333, 0.5, 0.4933], ["C", 0.0, 0.8333, 0.4933], ["C", 0.0, 0.3333, 0.4933], ["Si", 0.1667, 0.6667, 0.4504], ["Si", 0.3333, 0.0, 0.4504], ["Si", 0.1667, 0.1667, 0.4504], ["Si", 0.3333, 0.5, 0.4504], ["Si", 0.5, 0.8333, 0.4504], ["Si", 0.5, 0.3333, 0.4504], ["Si", 0.6667, 0.6667, 0.4504], ["Si", 0.8333, 0.0, 0.4504], ["Si", 0.6667, 0.1667, 0.4504], ["Si", 0.8333, 0.5, 0.4504], ["Si", 0.0, 0.8333, 0.4504], ["Si", 0.0, 0.3333, 0.4504], ["C", 1.0, 0.5, 0.4363], ["C", 0.1667, 0.8333, 0.4363], ["C", 0.0, 0.0, 0.4363], ["C", 0.1667, 0.3333, 0.4363], ["C", 0.3333, 0.6667, 0.4363], ["C", 0.3333, 0.1667, 0.4363], ["C", 0.5, 0.5, 0.4363], ["C", 0.6667, 0.8333, 0.4363], ["C", 0.5, 1.0, 0.4363], ["C", 0.6667, 0.3333, 0.4363], ["C", 0.8333, 0.6667, 0.4363], ["C", 0.8333, 0.1667, 0.4363], ["Si", 1.0, 0.5, 0.3933], ["Si", 0.1667, 0.8333, 0.3933], ["Si", 0.0, 0.0, 0.3933], ["Si", 0.1667, 0.3333, 0.3933], ["Si", 0.3333, 0.6667, 0.3933], ["Si", 0.3333, 0.1667, 0.3933], ["Si", 0.5, 0.5, 0.3933], ["Si", 0.6667, 0.8333, 0.3933], ["Si", 0.5, 1.0, 0.3933], ["Si", 0.6667, 0.3333, 0.3933], ["Si", 0.8333, 0.6667, 0.3933], ["Si", 0.8333, 0.1667, 0.3933], ["C", 0.1667, 0.6667, 0.379], ["C", 0.3333, 0.0, 0.379], ["C", 0.1667, 0.1667, 0.379], ["C", 0.3333, 0.5, 0.379], ["C", 0.5, 0.8333, 0.379], ["C", 0.5, 0.3333, 0.379], ["C", 0.6667, 0.6667, 0.379], ["C", 0.8333, 0.0, 0.379], ["C", 0.6667, 0.1667, 0.379], ["C", 0.8333, 0.5, 0.379], ["C", 0.0, 0.8333, 0.379], ["C", 0.0, 0.3333, 0.379], ["H", 0.1667, 0.6667, 0.3547], ["H", 0.3333, 0.0, 0.3547], ["H", 0.1667, 0.1667, 0.3547], ["H", 0.3333, 0.5, 0.3547], ["H", 0.5, 0.8333, 0.3547], ["H", 0.5, 0.3333, 0.3547], ["H", 0.6667, 0.6667, 0.3547], ["H", 0.8333, 0.0, 0.3547], ["H", 0.6667, 0.1667, 0.3547], ["H", 0.8333, 0.5, 0.3547], ["H", 0.0, 0.8333, 0.3547], ["H", 0.0, 0.3333, 0.3547], ["Si", 0.0001, 0.4976, 0.9992], ["Si", 0.1609, 0.8335, 0.0008], ["Si", 0.9949, 0.9948, 0.9999], ["Si", 0.164, 0.3299, 0.9997], ["Si", 0.3313, 0.6698, 0.9988], ["Si", 0.3384, 0.1704, 0.9987], ["Si", 0.4949, 0.5034, 0.9995], ["Si", 0.6684, 0.833, 0.0004], ["Si", 0.4972, 0.9974, 0.0005], ["Si", 0.6684, 0.3341, 0.0008], ["Si", 0.8278, 0.6619, 0.9986], ["Si", 0.8297, 0.1657, 0.0014], ["C", 0.1642, 0.667, 0.0136], ["C", 0.3322, 0.0005, 0.0137], ["C", 0.1666, 0.1638, 0.0131], ["C", 0.3282, 0.5007, 0.0137], ["C", 0.5, 0.8326, 0.0138], ["C", 0.5015, 0.3368, 0.0135], ["C", 0.6645, 0.6658, 0.0141], ["C", 0.8326, 0.0006, 0.0147], ["C", 0.6625, 0.165, 0.0146], ["C", 0.8347, 0.4995, 0.0138], ["C", 0.9941, 0.8295, 0.0142], ["C", 0.9985, 0.3314, 0.0142], ["Si", 0.1659, 0.6662, 0.0568], ["Si", 0.3333, 0.0004, 0.0569], ["Si", 0.1668, 0.1659, 0.0565], ["Si", 0.3323, 0.5004, 0.0567], ["Si", 0.4999, 0.8327, 0.0569], ["Si", 0.5003, 0.3341, 0.0567], ["Si", 0.6663, 0.6664, 0.0569], ["Si", 0.8335, 0.0001, 0.0573], ["Si", 0.6655, 0.1662, 0.0574], ["Si", 0.8339, 0.5004, 0.0568], ["Si", 0.9984, 0.8322, 0.057], ["Si", 0.9999, 0.3331, 0.0571], ["C", 0.1667, 0.5, 0.0713], ["C", 0.3333, 0.8333, 0.0713], ["C", 0.1667, 1.0, 0.0713], ["C", 0.3333, 0.3333, 0.0713], ["C", 0.5, 0.6667, 0.0713], ["C", 0.5, 0.1667, 0.0713], ["C", 0.6667, 0.5, 0.0713], ["C", 0.8333, 0.8333, 0.0713], ["C", 0.6667, 1.0, 0.0713], ["C", 0.8333, 0.3333, 0.0713], ["C", 0.0, 0.6667, 0.0713], ["C", 0.0, 0.1667, 0.0713], ["Si", 0.1667, 0.5, 0.1143], ["Si", 0.3333, 0.8333, 0.1143], ["Si", 0.1667, 1.0, 0.1143], ["Si", 0.3333, 0.3333, 0.1143], ["Si", 0.5, 0.6667, 0.1143], ["Si", 0.5, 0.1667, 0.1143], ["Si", 0.6667, 0.5, 0.1143], ["Si", 0.8333, 0.8333, 0.1143], ["Si", 0.6667, 1.0, 0.1143], ["Si", 0.8333, 0.3333, 0.1143], ["Si", 0.0, 0.6667, 0.1143], ["Si", 0.0, 0.1667, 0.1143], ["C", 0.1667, 0.6667, 0.1286], ["C", 0.3333, 0.0, 0.1286], ["C", 0.1667, 0.1667, 0.1286], ["C", 0.3333, 0.5, 0.1286], ["C", 0.5, 0.8333, 0.1286], ["C", 0.5, 0.3333, 0.1286], ["C", 0.6667, 0.6667, 0.1286], ["C", 0.8333, 0.0, 0.1286], ["C", 0.6667, 0.1667, 0.1286], ["C", 0.8333, 0.5, 0.1286], ["C", 0.0, 0.8333, 0.1286], ["C", 0.0, 0.3333, 0.1286], ["Si", 0.1667, 0.6667, 0.1714], ["Si", 0.3333, 0.0, 0.1714], ["Si", 0.1667, 0.1667, 0.1714], ["Si", 0.3333, 0.5, 0.1714], ["Si", 0.5, 0.8333, 0.1714], ["Si", 0.5, 0.3333, 0.1714], ["Si", 0.6667, 0.6667, 0.1714], ["Si", 0.8333, 0.0, 0.1714], ["Si", 0.6667, 0.1667, 0.1714], ["Si", 0.8333, 0.5, 0.1714], ["Si", 0.0, 0.8333, 0.1714], ["Si", 0.0, 0.3333, 0.1714], ["C", 1.0, 0.5, 0.1856], ["C", 0.1667, 0.8333, 0.1856], ["C", 0.0, 0.0, 0.1856], ["C", 0.1667, 0.3333, 0.1856], ["C", 0.3333, 0.6667, 0.1856], ["C", 0.3333, 0.1667, 0.1856], ["C", 0.5, 0.5, 0.1856], ["C", 0.6667, 0.8333, 0.1856], ["C", 0.5, 1.0, 0.1856], ["C", 0.6667, 0.3333, 0.1856], ["C", 0.8333, 0.6667, 0.1856], ["C", 0.8333, 0.1667, 0.1856], ["Si", 1.0, 0.5, 0.2285], ["Si", 0.1667, 0.8333, 0.2285], ["Si", 0.0, 0.0, 0.2285], ["Si", 0.1667, 0.3333, 0.2285], ["Si", 0.3333, 0.6667, 0.2285], ["Si", 0.3333, 0.1667, 0.2285], ["Si", 0.5, 0.5, 0.2285], ["Si", 0.6667, 0.8333, 0.2285], ["Si", 0.5, 1.0, 0.2285], ["Si", 0.6667, 0.3333, 0.2285], ["Si", 0.8333, 0.6667, 0.2285], ["Si", 0.8333, 0.1667, 0.2285], ["C", 0.1667, 0.6667, 0.2429], ["C", 0.3333, 0.0, 0.2429], ["C", 0.1667, 0.1667, 0.2429], ["C", 0.3333, 0.5, 0.2429], ["C", 0.5, 0.8333, 0.2429], ["C", 0.5, 0.3333, 0.2429], ["C", 0.6667, 0.6667, 0.2429], ["C", 0.8333, 0.0, 0.2429], ["C", 0.6667, 0.1667, 0.2429], ["C", 0.8333, 0.5, 0.2429], ["C", 0.0, 0.8333, 0.2429], ["C", 0.0, 0.3333, 0.2429], ["H", 0.1667, 0.6667, 0.2671], ["H", 0.3333, 0.0, 0.2671], ["H", 0.1667, 0.1667, 0.2671], ["H", 0.3333, 0.5, 0.2671], ["H", 0.5, 0.8333, 0.2671], ["H", 0.5, 0.3333, 0.2671], ["H", 0.6667, 0.6667, 0.2671], ["H", 0.8333, 0.0, 0.2671], ["H", 0.6667, 0.1667, 0.2671], ["H", 0.8333, 0.5, 0.2671], ["H", 0.0, 0.8333, 0.2671], ["H", 0.0, 0.3333, 0.2671], ["O", 0.6803, 0.336, 0.9629], ["O", 0.4994, 0.9708, 0.9026], ["O", 0.4409, 0.3075, 0.8905], ["Tm", 0.8092, 0.2254, 0.7485], ["Zr", 0.8891, 0.5006, 0.6932], ["Zr", 0.0577, 0.274, 0.697], ["O", 0.994, 0.9936, 0.7804], ["O", 0.6079, 0.0696, 0.7224], ["Tm", 0.0986, 0.9543, 0.8668], ["Tm", 0.9516, 0.1684, 0.8784], ["Zr", 0.1453, 0.0078, 0.6846], ["O", 0.1182, 0.6666, 0.7832], ["O", 0.325, 0.6832, 0.9616], ["O", 0.7459, 0.6424, 0.8316], ["O", 0.5092, 0.5079, 0.659], ["O", 0.747, 0.6931, 0.7734], ["O", 0.1581, 0.2855, 0.9035], ["O", 0.3279, 0.6827, 0.6594], ["O", 0.5988, 0.2848, 0.8416], ["Zr", 0.8406, 0.8921, 0.7462], ["Zr", 0.3032, 0.3699, 0.8689], ["O", 0.2779, 0.0211, 0.9033], ["O", 0.6809, 0.3413, 0.6617], ["Tm", 0.2002, 0.0392, 0.7511], ["Tm", 0.9107, 0.6516, 0.8021], ["Tm", 0.6981, 0.9893, 0.6876], ["O", 0.2523, 0.2259, 0.7802], ["O", 0.6835, 0.8447, 0.9631], ["O", 0.3881, 0.7862, 0.729], ["O", 0.8113, 0.1642, 0.9641], ["O", 0.623, 0.1533, 0.788], ["O", 0.2554, 0.6856, 0.8486], ["Zr", 0.4846, 0.1374, 0.8804], ["Zr", 0.8357, 0.3342, 0.9329], ["Tm", 0.1584, 0.1361, 0.9364], ["O", 0.8536, 0.1673, 0.6606], ["O", 0.3312, 0.9916, 0.781], ["O", 0.5318, 0.4197, 0.7853], ["Zr", 0.2748, 0.7835, 0.6903], ["Tm", 0.4662, 0.7632, 0.8766], ["O", 0.4936, 0.9868, 0.9621], ["O", 0.9853, 0.9827, 0.9627], ["O", 0.1612, 0.8442, 0.9635], ["O", 0.9476, 0.3644, 0.7136], ["O", 0.998, 0.7431, 0.8921], ["Zr", 0.6638, 0.6475, 0.6865], ["O", 0.6763, 0.316, 0.902], ["O", 0.0043, 0.4412, 0.9009], ["O", 0.9517, 0.0253, 0.8403], ["Zr", 0.2436, 0.6216, 0.7553], ["O", 0.0019, 0.4807, 0.9616], ["O", 0.5757, 0.7796, 0.8326], ["O", 0.6879, 0.8115, 0.714], ["O", 0.1913, 0.1908, 0.7145], ["Zr", 0.67, 0.4886, 0.8635], ["O", 0.1197, 0.3275, 0.8441], ["Zr", 0.5048, 0.962, 0.7611], ["O", 0.367, 0.5373, 0.7763], ["O", 0.9874, 0.0005, 0.9013], ["O", 0.8291, 0.6548, 0.6592], ["O", 0.3529, 0.1822, 0.9611], ["Zr", 0.6605, 0.9819, 0.9346], ["O", 0.804, 0.6118, 0.7164], ["O", 0.6659, 0.8475, 0.9039], ["Tm", 0.5136, 0.1838, 0.695], ["O", 0.3891, 0.0074, 0.843], ["O", 0.3337, 0.1571, 0.6604], ["O", 0.8831, 0.4937, 0.8433], ["Zr", 0.7862, 0.2973, 0.8188], ["Zr", 0.269, 0.8212, 0.8159], ["O", 0.8025, 0.1546, 0.9103], ["O", 0.6689, 0.8167, 0.6574], ["O", 0.764, 0.1393, 0.8468], ["O", 0.0791, 0.7959, 0.8329], ["Tm", 0.5626, 0.4094, 0.9345], ["O", 0.6871, 0.5844, 0.9023], ["O", 0.6954, 0.9535, 0.7696], ["O", 0.3703, 0.5512, 0.8934], ["O", 0.1618, 0.8438, 0.659], ["O", 0.2468, 0.1674, 0.8396], ["O", 0.0035, 0.5069, 0.6574], ["O", 0.9193, 0.2272, 0.7942], ["O", 0.2986, 0.9811, 0.7104], ["Zr", 0.5606, 0.612, 0.8048], ["O", 0.2038, 0.4374, 0.7287], ["O", 0.4828, 0.5055, 0.9629], ["O", 0.5075, 0.9986, 0.6623], ["O", 0.8875, 0.0959, 0.7219], ["Tm", 0.4277, 0.1997, 0.8068], ["O", 0.107, 0.6463, 0.7143], ["Zr", 0.0663, 0.6208, 0.8742], ["Zr", 0.3057, 0.8783, 0.933], ["Tm", 0.7533, 0.9772, 0.8173], ["O", 0.531, 0.5148, 0.7226], ["O", 0.166, 0.3339, 0.6588], ["Tm", 0.2088, 0.5009, 0.9307], ["O", 0.1608, 0.321, 0.9624], ["O", 0.4823, 0.4763, 0.8412], ["O", 0.0139, 0.908, 0.7222], ["O", 0.2428, 0.7088, 0.9062], ["O", 0.7131, 0.3415, 0.7207], ["O", 0.9974, 0.0047, 0.6579], ["O", 0.4473, 0.2463, 0.7389], ["Tm", 0.8295, 0.7935, 0.926], ["Zr", 0.3483, 0.3789, 0.7446], ["O", 0.811, 0.4377, 0.7801], ["Zr", 0.6657, 0.4594, 0.7483], ["Zr", 0.0895, 0.1828, 0.8101], ["O", 0.3983, 0.7846, 0.7871], ["O", 0.8129, 0.6504, 0.9618]]}, "definitions": "The barrier for holes is the channel's valence edge less the insulator's, and that for electrons is the insulator's conduction edge less the channel's. By our own rule, the glass's valence edge passes over one filled level for every 20 anions, which in oxides usually puts it 0.2 to 0.7 eV under the highest, and with nitrogen can put it further. Its conduction edge passes over up to as many empty levels that are spread over fewer than ten atoms.", "run_times": ["r²SCAN and HSE06 on the channel's crystal in our DFT code (8 atoms): 8 s on 16 vCPUs (Intel Xeon).", "melt, quench and vibrations of the glass with PET-MAD, 6 runs (98 atoms): 2,028 to 2,115 s each on 4 vCPUs (AMD EPYC).", "r²SCAN relaxation of the glass in our DFT code, 6 runs (98 atoms): 185 to 569 s each on 16 vCPUs (AMD EPYC, Intel Xeon).", "levels of the glass in our DFT code, once with HSE06 and twice with dielectric-dependent PBE0, 6 runs (98 atoms): 231 to 616 s each on 16 vCPUs (AMD EPYC, Intel Xeon).", "melt and quench of the insulator on the channel with PET-MAD, 10 runs (278 atoms): 1,113 to 1,383 s each on 16 vCPUs (AMD EPYC, Intel Xeon).", "r²SCAN relaxation of the stack in our DFT code, 10 runs (374 atoms): 397 to 728 s each on 16 vCPUs (Intel Xeon)."]}